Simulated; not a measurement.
{"formula": "Cs2Li4BiAs", "space_group": "Pmm2", "property": "spin–orbit splittings at the band edges", "method": {"name": "r²SCAN with spin–orbit coupling", "program": "dft", "known_error": "In our tests on 11 semiconductors with no atom heavier than tellurium, r²SCAN's split-off energies were typically 5% under the measured ones (in Carrier and Wei, arXiv:cond-mat/0403409), while its gaps are usually too narrow, and its spin splittings have had only one test against measurement (Sakano et al., arXiv:1205.3005)."}, "notes": ["The bands, and so the gap, were made self-consistent with spin–orbit coupling, with no atom moved.", "The remaining notes are on the crystal's structure and ground state.", "The ground state's two gaps alone don't show whether spin–orbit coupling has inverted the bands.", "Without spin–orbit coupling, the gap in r²SCAN+rVV10 of a compound of Pb, Bi or Po can be far wider than the real one, as it is in PbTe and Bi₂Te₃.", "With spin–orbit coupling a gap in r²SCAN+rVV10 is usually too narrow, unless the bands are inverted, so it needn't be nearer the real one than the gap without."], "caution": "Some of these results are doubtful; see the notes after them.", "structure": {"cell": {"a": 4.672, "b": 7.29, "c": 6.96}, "sites": [["Cs", "1a", 0, 0, 0], ["Cs", "1d", 0.5, 0.5, 0.194], ["Li", "2g", 0, 0.175, 0.5015], ["Li", "2h", 0.5, 0.2971, 0.6595], ["Bi", "1b", 0, 0.5, 0.7318], ["As", "1c", 0.5, 0, 0.4549]], "relaxed_in": "r²SCAN+rVV10", "starting_structure": "a calculated one from the Open Quantum Materials Database"}, "values": {"r²SCAN_gap_without_the_coupling_eV": 0.81, "r²SCAN_gap_with_the_coupling_eV": 0.65, "valence_top_at": "Γ", "conduction_bottom_at": "Γ", "valence_spin_splitting_meV": 0, "valence_spin_splitting_coefficient_α_eV_Å": 0.08, "conduction_spin_splitting_meV": 8, "conduction_spin_splitting_coefficient_α_eV_Å": 0.27}, "ground_state": {"method": "r²SCAN+rVV10", "program": "dft", "energy_above_hull_meV_per_atom": 39, "magnetic_order": "none"}, "notes_on_the_results": {"notes": ["In so narrow a gap the coupling may have inverted the bands, which this calculation doesn't check.", "Without the coupling, the valence edge at Γ has three levels within 991 meV. With it, the second pair of levels there lies 749 meV lower than the first, and the third 1.30 eV lower. The closest fit to one threefold level has a split-off energy of 660 meV. That doesn't count as a value, since levels so far apart may be unrelated, and fit by chance.", "Without the coupling, the conduction edge isn't a threefold level that lies clear of the other bands, so it gets no split-off energy.", "Spins at the valence edge: the band's two branches lie within 1 meV of each other. Near Γ they part by 2αk, with a linear coefficient α of 0.08 eV Å along [0 1 0], 0.05 along [1 0 0], and next to nothing at right angles to both. The spins turn the opposite way to k as k goes round the point, in Dresselhaus's pattern. Their component along any one axis makes up at most 62% of their squared length, with each direction of k weighted by its splitting squared. Rashba's pattern makes up 1% of the spins' squared length, with the same weights.", "Spins at the conduction edge: the band's two branches lie 7.6 meV apart. The edge lies 0.014 Å⁻¹ from Γ, where time reversal makes them meet, and under 1 meV lower than the band there. Near Γ they part by 2αk, with a linear coefficient α of 0.27 eV Å along [1 0 0], 0.09 along [0 1 0], and next to nothing at right angles to both. The spins keep mostly to one axis, along [0 1 0]. Their component along it makes up 91% of their squared length, with each direction of k weighted by its splitting squared. Rashba's pattern makes up 78% of the spins' squared length, with the same weights."]}, "run_times": {"this_property": ["r²SCAN single point, 2 runs (8 atoms): 7 s (160 k-points) and 11 s (48 k-points) on 4 vCPUs.", "r²SCAN single point with band energies (8 atoms, 90 k-points, bands at 116 k-points): 8 s on 16 vCPUs (Intel Xeon).", "r²SCAN single point with band energies (8 atoms, 90 k-points, bands at 4 k-points): 15 s on 4 vCPUs (Intel Xeon).", "r²SCAN+SOC single point with band energies (8 atoms, 72 k-points, with a search for the band edges over many further k-points): 28 s on 16 vCPUs (Intel Xeon).", "Together these used 12 vCPU-minutes."]}}